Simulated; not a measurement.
{"fragment": "AlH(CH3)", "formula": "AlCH4", "covered_by": "F*, 10 in the cell, or 9.8 a nm²", "face": "IrAl(110)", "about": "Part of a network of reactions for the thermal atomic layer deposition of IrAl on itself. The slab was cut from the crystal at rev-vdW-DF2's lattice (a = 3.006 Å), and is 6.5 Å thick, with its lowest 50% of atoms held and Al and Ir outermost. In rev-vdW-DF2 it had the lowest surface energy, by only 1 to 3%, of 8 endings of 5 low-index faces that aren't polar, each in its smallest cell, at chemical potentials midway between those of the film's equilibria with its two neighbouring solids. In rev-vdW-DF2's tests of this slab with Cl, CO and an adatom, a finer k-mesh than the energies' moved an energy of adsorption by up to 0.04 eV (2.2%), a wider cell (where the site was the same) by 0.02 eV (1.0%), and more held layers by 0.08 eV (4.1%), where the percentages are of those energies' mean size.", "method": "Plane-wave PAW DFT in our DFT code. rev-vdW-DF2 made the structures and vibrations, from starts that learned potentials proposed, and r²SCAN+rVV10, optB88-vdW and RPBE are single points on those structures. optB88-vdW is close kin to rev-vdW-DF2, so their agreement shows little. RPBE has no dispersion, so it binds large fragments too weakly, to the slab and to each other. A star marks what is adsorbed. Energies are electronic, with no zero-point energy unless they say so. PET-MAD ran with D3 dispersion. The slab is Al32Ir32, with its lowest 32 atoms held, in a cell of 1.02 nm² by 25 Å, with a dipole correction. Its k-mesh is 2×2 shifted for structures and 3×3 for energies, which are extrapolated from a Gaussian smearing of 0.2 eV. Each energy had a search for lower electronic states. rev-vdW-DF2's also tested for a magnet, and the other methods have spin only where it found one. In a bond or a structure the slab's atoms are marked (s) and the layer's (l), and z is from the slab's highest atom under the layer alone. Atoms count as bonded within 1.22 times the sum of their covalent radii plus 0.1 Å, and hollows of different stacking aren't told apart. Wavenumbers are with the slab held still, so by the reduced mass the stretch of a bond to one of its atoms is too low, by up to about half where that atom is much the lighter. The layer is held still too, so the stretch of a heavy atom's bond to one of its light atoms can be several times too low. The layer's copies are spectators, and whatever the equation names is added to them. Every structure has that same count, which stay whole on the slab but are arranged anew, and its energy is taken against the layer alone, as its own search arranged it, which needn't be the lowest way. What is added can squeeze the spectators into the rest of a small cell, which can cost more than on a wide face at this coverage. Only a metal atom that is added, bare or in a complex, may bond to spectators, and not if one of its ligands is their like. Any other bond to one counts as another species, and so as another step. Whether such a layer would form, or last at a process's temperature, isn't tested here.", "the_layer_alone_in_rev-vdW-DF2": {"copies_by_their_bonds": {"F to 1 Al": 4, "F to 2 Al and 1 Ir": 2, "F to 1 Al and 1 Ir": 2, "F to 2 Al": 2}, "it_rebuilds_the_face": "It moves atoms of the slab by up to about 1.5 Å."}, "known_errors": ["Against 9 binding energies of H, O and small molecules on Ru, Rh and Ir, derived from measurements, the mean absolute error was 0.33 eV (29% of the mean size) in rev-vdW-DF2, 0.49 (43%) in r²SCAN+rVV10, 0.33 (29%) in optB88-vdW and 0.29 (25%) in RPBE. In rev-vdW-DF2, all of them were too strong. RPBE's error is mostly that of NH₃ and two alkanes, which it binds too weakly or not at all. In rev-vdW-DF2, 7 differences between them of over 0.2 eV (0.61 on average) were 25% off, and 100% had the right sign. So rev-vdW-DF2 missed our pass mark (0.2 eV and 25%, with differences under 50% off and 85% right in sign). Trends between faces are barely tested. No measured case had a halogen, a precursor or a large ligand, or was on Mo or a compound.", "In all 26 whole reactions that were checked against tabulated enthalpies (of metal halides, carbonyls and RuO₄), all four methods put the way from the gaseous precursor to the film too far uphill, by a mean 1.6 to 1.9 eV a molecule (47% to 57% of the mean size). Their spread doesn't show this error, and how it's shared among the steps is unknown.", "That check is of clean faces. Among spectators only two values were checked, water's binding among O on Ru and CO's barrier to burning among O on Rh (with 0.44 of a layer, against the measured 0.5), and the mean absolute error was 0.18 eV (20% of the mean size) in rev-vdW-DF2, 0.33 (37%) in r²SCAN+rVV10, 0.18 (21%) in optB88-vdW and 0.27 (30%) in RPBE. These are too few for a pass.", "A lower arrangement may exist. A fragment that is no step's reactant has seldom had such a start.", "Of 161 random states and tops on covered faces, a search twice as long from another seed found one lower by over 0.1 eV for 29 (18%), by 1.12 eV at most, and only a higher one for 25. It found one for 1 of the 2 that had none.", "In 14 random cases with no spin in the narrower cells, VASP's r²SCAN+rVV10 gave the saddles' heights over their two ends within 0.008 eV of this program's on average (1.0% of their mean size), and 0.04 eV at worst."], "search": "The learned potential PET-MAD relaxed 128 starts, and then 96 changes to the lowest. One more had DFT's state on the clean face, held while the spectators settled. Some were set aside, as it broke up (41 starts); a spectator rose out of contact with the slab (2 starts). Another learned potential relaxed the lowest again. DFT relaxed 5 of the proposed structures.", "reaction": "Al(solid) + CH4(g) → AlH(CH3)*", "its_energy_eV": {"covered": {"rev-vdW-DF2": -3.14, "r²SCAN+rVV10": -3.57, "optB88-vdW": -3.13, "RPBE": -2.67, "range": "0.90 eV, 29% of their mean size (0.44 eV without RPBE)", "signs": "agree"}, "clean": {"rev-vdW-DF2": -1.83, "r²SCAN+rVV10": -2.11, "optB88-vdW": -1.85, "RPBE": -1.44}}, "rise_from_the_clean_face_eV": {"rev-vdW-DF2": -1.31, "r²SCAN+rVV10": -1.46, "optB88-vdW": -1.28, "RPBE": -1.24, "range": "0.22 eV, 17% of their mean size (0.18 eV without RPBE)", "signs": "agree"}, "in_rev-vdW-DF2": {"bonded": "Al to 2 Al and 1 Ir; H to 1 Ir; Al to a spectator's F (×2)", "bonded_on_the_clean_face": "Al to 2 Al and 2 Ir; H to 1 Ir", "bonds_to_the_slab_Å": {"Al1–Ir(s)": [2.64], "Al1–Al(s)": [2.88, 2.91], "H6–Ir(s)": [1.63]}, "own_bonds_Å": {"Al1–C2": 1.92, "C2–H3": 1.1, "C2–H4": 1.1, "C2–H5": 1.1, "Al1–H6": 1.94}, "bader_charge_e": 1.44, "bader_charges_e": {"Al1": 2.37, "C2": -0.75, "H3": 0.03, "H4": 0.02, "H5": 0.04, "H6": -0.27}, "work_function_eV": {"the_layer_alone": 6.72, "with_it": 6.12}, "wavenumbers_cm-1": "94 97 110 219 312 369 498 675 682 687 872 1195 1392 1402 2025 2948 3019 3033", "to_the_nearest_spectators_Å": ["Al1–F(l) 1.79", "Al1–F(l) 1.81", "H6–F(l) 2.27"], "structure_Å": "Al1 0.00 0.00 1.07; C2 -0.83 0.55 2.72; H3 -1.87 0.21 2.77; H4 -0.29 0.14 3.59; H5 -0.83 1.65 2.79; H6 -1.35 0.79 -0.07; Al(s) 1.90 0.57 -1.06; Al(s) 0.17 -2.03 -0.97; Ir(s) -0.64 0.35 -1.47; F(l) 1.71 0.45 0.82; F(l) 0.18 -1.79 0.89; F(l) -3.50 1.53 0.02"}, "notes_on_the_results": {"doubts": ["AlH(CH3)*, with the layer, moves an atom of the slab by about 1.54 Å, so it doesn't simply lie on the face as that was cut.", "AlH(CH3)* on the clean face is 0.80 eV higher in rev-vdW-DF2 in the lowest pose found with no bond past the usual limit."]}, "run_times": ["a search for a fragment's layers with the learned potential PET-MAD (84 atoms): 1,885 s on 16 vCPUs (AMD EPYC).", "anneals by molecular dynamics, and relaxations with a learned potential, and not DFT (74 atoms): 93 s on one shared H100.", "relaxations with a learned potential, and not DFT, 2 runs (74 to 80 atoms): 2 s each on one shared H100.", "rev-vdW-DF2 relaxation of a slab in our DFT code, 10 runs (74 to 80 atoms): 43 to 198 s each on 16 vCPUs (AMD EPYC, Intel Xeon).", "rev-vdW-DF2 single point on a slab in our DFT code, with a search for lower electronic states, 4 runs (74 to 80 atoms): 24 to 481 s each on 16 vCPUs (AMD EPYC, Intel Xeon).", "a search for a fragment's poses with the learned potential PET-MAD (70 atoms): 98 s on 16 vCPUs (AMD EPYC).", "a search for a fragment's poses among spectators with the learned potential PET-MAD (80 atoms): 706 s on 16 vCPUs (Intel Xeon).", "a search for spectators' places around a held fragment with the learned potential PET-MAD (80 atoms): 232 s on 16 vCPUs (Intel Xeon).", "r²SCAN+rVV10 single point on a slab in our DFT code, with a search for lower electronic states, 2 runs (74 to 80 atoms): 118 to 195 s each on 16 vCPUs (AMD EPYC, Intel Xeon).", "optB88-vdW single point on a slab in our DFT code, with a search for lower electronic states, 2 runs (74 to 80 atoms): 34 to 111 s each on 16 vCPUs (AMD EPYC, Intel Xeon).", "RPBE single point on a slab in our DFT code, with a search for lower electronic states, 2 runs (74 to 80 atoms): 52 to 73 s each on 16 vCPUs (Intel Xeon).", "rev-vdW-DF2 force constants of an adsorbate by finite differences in our DFT code (80 atoms): 413 s on 16 vCPUs (AMD EPYC)."]}